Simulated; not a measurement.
{"formula": "C19H17Cl2PPd", "space_group": "P-1", "property": "refractive index and optical absorption", "method": {"name": "r²SCAN+rVV10 by independent particles, moved to HSE06's gap, without excitons, local fields, phonons or spin–orbit coupling", "program": "dft", "known_error": "In our tests on three crystals of molecules or rare-gas atoms the refractive index was 6 to 9% too high, partly because their relaxed cells are denser than the measured ones."}, "notes": ["If this gap lies between the filled and the empty d levels of Pd, excitations within that shell can absorb light far below it.", "The onsets rest on HSE06's gap, which is too narrow in such crystals, and leave out excitons, which lower a real edge and so take back much of that error, or reverse it. In our two tests, that gap lay 0.3 and 0.4 eV above the measured edge of absorption.", "Coordinates of k are in the reciprocal axes of the conventional cell.", "The remaining notes are on the crystal's structure and ground state.", "In a crystal of molecules, the gap in r²SCAN+rVV10 was typically 35 to 45% narrower than by G₀W₀ in our tests."], "structure": {"cell": {"a": 9.208, "b": 10.127, "c": 10.625, "alpha": 100.09, "beta": 97.29, "gamma": 112.95}, "sites": [["Pd", "2i", 0.1627, 0.1749, 0.0513], ["C", "2i", 0.0266, 0.5897, 0.1533], ["C", "2i", 0.072, 0.4784, 0.1736], ["C", "2i", 0.0935, 0.3347, 0.5583], ["C", "2i", 0.1176, 0.2194, 0.5969], ["C", "2i", 0.1441, 0.7329, 0.1706], ["C", "2i", 0.1435, 0.3777, 0.4482], ["C", "2i", 0.1906, 0.1455, 0.5236], ["C", "2i", 0.2186, 0.3053, 0.3753], ["C", "2i", 0.2356, 0.5098, 0.2126], ["C", "2i", 0.2395, 0.1867, 0.4128], ["C", "2i", 0.3066, 0.7647, 0.2093], ["C", "2i", 0.3094, 0.8979, 0.7219], ["C", "2i", 0.3334, 0.8266, 0.6074], ["C", "2i", 0.3531, 0.6538, 0.2307], ["C", "2i", 0.3442, 0.8616, 0.839], ["C", "2i", 0.3925, 0.7199, 0.6105], ["C", "2i", 0.4038, 0.7551, 0.8421], ["C", "2i", 0.4292, 0.6836, 0.7277], ["C", "2i", 0.4937, 0.5687, 0.7314], ["P", "2i", 0.2849, 0.3574, 0.2308], ["H", "2i", 0.0196, 0.6338, 0.8421], ["H", "2i", 0.0365, 0.3925, 0.6147], ["H", "2i", 0.1, 0.4348, 0.8778], ["H", "2i", 0.1084, 0.8194, 0.153], ["H", "2i", 0.0796, 0.1866, 0.6833], ["H", "2i", 0.1247, 0.4683, 0.4198], ["H", "2i", 0.2061, 0.053, 0.5511], ["H", "2i", 0.2629, 0.9809, 0.7214], ["H", "2i", 0.2916, 0.1256, 0.3543], ["H", "2i", 0.3053, 0.8528, 0.5151], ["H", "2i", 0.324, 0.9163, 0.928], ["H", "2i", 0.3984, 0.876, 0.222], ["H", "2i", 0.4105, 0.6643, 0.5209], ["H", "2i", 0.4309, 0.7267, 0.9333], ["H", "2i", 0.4804, 0.6804, 0.2591], ["H", "2i", 0.4509, 0.4862, 0.6375], ["H", "2i", 0.455, 0.5121, 0.808], ["Cl", "2i", 0.0217, 0.9826, 0.8512], ["Cl", "2i", 0.3269, 0.3211, 0.9395]], "relaxed_in": "r²SCAN+rVV10", "starting_structure": "a measured one from the Crystallography Open Database"}, "values": {"refractive_index_at_long_wavelengths": 1.84, "electronic_permittivity": 3.38, "refractive_index_at_589_nm": 1.89, "refractive_index_at_589_nm_by_polarisation": {"nearly perpendicular to the bc plane": 1.8, "at 9° from c": 1.93, "at 10° from b": 1.96}, "birefringence_at_long_wavelengths": 0.146, "birefringence_at_589_nm": 0.16, "abbe_number": 19, "onset_of_direct_absorption_at_1_per_μm_eV": 3.61, "onset_above_band_gap_eV": 0.15, "onset_of_direct_absorption_at_10_per_μm_eV": 3.77, "direct_absorption_at_589_nm_per_μm": 0, "efficiency_of_an_ideal_solar_cell_0.5_μm_thick_by_direct_absorption_percent": 0.8}, "ground_state": {"method": "r²SCAN+rVV10", "program": "dft", "energy_above_hull_meV_per_atom": 140, "magnetic_order": "none"}, "notes_on_the_results": {"notes": ["Every transition is moved up by 1.11 eV, which makes the least direct gap 3.52 eV, as in HSE06. The band gap in HSE06 is 3.46 eV, and without phonons nothing is absorbed between the two.", "The transition across r²SCAN+rVV10's least direct gap, at a point near k = (0.29, −0.27, 0.48), is forbidden or nearly so: its Kane energy 2|p|²/m is under 0.01 eV. The first transition at that point whose mean Kane energy is 1 eV or more lies 1.92 eV higher.", "Some polarisation reaches 1 per μm at 3.54 eV, and at 3.97 eV all of them do, a spread of 0.44 eV. The first polarisation lies at 57° from c and the last at 31° from b, 87° apart. In between, the strongest absorption falls back to 0.98 per μm, at 3.70 eV.", "Up to 11 eV, the mean ε₂, smoothed by 0.1 eV, has peaks of 1.0 at 3.9 eV, 1.1 at 4.5 eV and 7.5 at 6.3 eV."]}, "run_times": {"this_property": ["HSE06 single point with band energies (80 atoms, 8 k-points, bands at 5 k-points): 40 s on 32 vCPUs (AMD EPYC).", "r²SCAN+rVV10 single point with independent-particle optics (80 atoms, 3×3×3 k-mesh, 344 bands, k·p interpolation between the k-points): 77 s on 16 vCPUs (Intel Xeon).", "r²SCAN+rVV10 single point with independent-particle optics (80 atoms, 3×3×3 k-mesh, 1 k-point for the optics, 116 empty bands): 79 s on 16 vCPUs (Intel Xeon).", "Together these used 63 vCPU-minutes."]}}